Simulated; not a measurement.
{"formula": "LiSmGe2", "space_group": "Pnma", "property": "optical response and colour of a metal", "method": {"name": "r²SCAN", "program": "our DFT code", "known_error": "In our tests on 21 metals, its reflectance near 633 nm missed the measured one by 4 percentage points in the median, but by 19 to 28 in copper, TiN and AuAl₂, and in an earlier test by 38 in VN."}, "notes": ["The spectrum is that of independent particles, without local fields or spin–orbit coupling. The free electrons' damping isn't calculated, but taken as 0.1 eV. The transitions between bands are smeared by 0.1 eV, and their lifetimes, which would smooth peaks and dips, are left out.", "A reflectance is a flat surface's at normal incidence, and the colour is that of its mirror reflection in daylight. They and ε are means over polarisations. The film is free-standing and has that mean ε, and the sunlight is AM1.5G. The sphere is far smaller than the wavelength, and a value for a range is a mean over photon energy. The dip is the lowest clear local minimum from 390 to 750 nm, and its place is only rough.", "The 4f electrons of Sm are held in the core, so every transition from or to them is missing.", "The lowest plasmon is taken as the first energy at which ε₁ rises through zero with an ε₂ under 2, or under 5 if that zero is sharp. The strongest peak of energy loss can lie far higher. Over 8 eV ε₁ often grazes zero, so the plasmon can be many eV wide, and another zero could have counted. Its energy hasn't been tested against measurement.", "The remaining notes are on the crystal's structure and ground state.", "Sm is calculated as trivalent, with its 4f electrons held in the core, so their moment and levels are left out. Its PAW file is pslibrary's, regenerated with an added f projector that was set by agreement with VASP."], "structure": {"cell": {"a": 7.812, "b": 3.901, "c": 10.561}, "sites": [["Li", "4c", 0.0116, 0.25, 0.1082], ["Sm", "4c", 0.3621, 0.25, 0.864], ["Ge", "4c", 0.2733, 0.25, 0.5658], ["Ge", "4c", 0.346, 0.25, 0.1848]], "relaxed_in": "r²SCAN", "starting_structure": "a measured one from the Crystallography Open Database"}, "values": {"unscreened_plasma_energy_of_free_electrons_eV": 2.75, "least_unscreened_plasma_energy_over_polarisations_eV": 2.08, "polarisation_of_plasmon_and_onset": "along b", "lowest_plasmon_eV": 15.05, "interband_onset_eV": null, "reflectance_percent": {"450 nm": 46, "550 nm": 46, "633 nm": 45, "650 nm": 44}, "permittivity_at_633_nm": {"ε1": 11, "ε2": 16}, "dip_in_reflectance": {"wavelength_nm": 690, "reflectance_percent": 44}, "interband_ε2": {"0.5 eV": 17, "0.75 eV": 19, "1 eV": 21, "1.25 eV": 15, "1.5 eV": 16, "2 eV": 16, "3 eV": 17, "5 eV": 9.8}, "colour_CIELAB": {"L*": 73, "a*": 1, "b*": -1, "C*": 1}, "sunlight_absorbed_by_an_opaque_piece_percent": 53, "daylight_through_a_10_nm_film_percent": 26, "width_of_hyperbolic_range_eV": 0.0, "absorption_of_a_small_sphere_in_water_um2_per_um3": {"400 to 700 nm": 11, "700 to 1350 nm": 5.2}, "mean_interband_ε2_from_800_to_2500_nm": 18}, "ground_state": {"method": "r²SCAN", "program": "our DFT code", "energy_above_hull_meV_per_atom": 0, "magnetic_order_without_4f_moments": "none"}, "notes_on_the_results": {"notes": ["The free electrons' plasma energy is 2.75 eV (2.1 along a, 3.7 along b and 2.1 along c). The plasmon is given for light polarised along b, where the crystal conducts best. That polarisation's ε₁ first rises through zero at 0.66 eV, but with an ε₂ of 21 that is too damped to count as a plasmon. The lowest zero that is sharp, or has little loss, is the plasmon at 15.05 eV.", "Up to 8 eV, the mean ε₂ of the transitions between bands has local peaks of 22 at 0.9 eV and 17 at 3.4 eV. For light polarised along b, the ε₂ of the transitions between bands is already over 1 at 0.3 eV, the lowest energy that is looked at, so no onset is given. A clear window, in which it stays under 1 just above the plasmon, is looked for only where the plasmon lies under 5 eV.", "At 633 nm, depending on the polarisation, it reflects 46% along a, 45% along b and 43% along c, a contrast of 3 points.", "The absorption of a small sphere of it in water has no strong, clear peak between 0.5 and 5 eV, but rises to 53 μm² per μm³ by 5 eV. The sphere's plasmon needs ε₁ near −3.5 and a small ε₂.", "From 3.23 eV to 4.57 eV, ε₁ is negative for one polarisation and positive for another, and that is the widest of several such stretches. But to count as hyperbolic it has to be larger in size than ε₂ in both, and no such range is 0.05 eV wide. Within that stretch it comes nearest at 3.66 eV, where ε is 0.16 + 9.9i along a, −5.5 + 25i along b and 3.0 + 14i along c."]}, "run_times": {"this_property": ["Our DFT code, r²SCAN single point with independent-particle optics (16 atoms, 192 k-points, 113 empty bands): 56 min on 4 vCPUs (AMD EPYC)."]}}